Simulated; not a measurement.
{"formula": "Zr2B", "space_group": "R3m", "property": "plasma frequency and Fermi velocity", "method": {"name": "r²SCAN", "program": "The DFT code and BoltzTraP2 26.3.1", "known_error": "In our tests on 28 metals, its plasma frequencies missed the measured ones by 13% in the median and were mostly too high, most of all in the magnets Fe and FeSn, at 1.7 and 2.6 times the measured."}, "notes": ["BoltzTraP2 interpolated the bands from 198 irreducible k-points. The sums over the Fermi surface are at 300 K, without spin–orbit coupling. The plasma frequency is Drude's, unscreened. All electrons are taken to have one mean free path λ, which isn't calculated. Correlations that make electrons heavier are left out."], "caution": "The crystal's structure or ground state is in some doubt; see the notes after the results.", "values": {"plasma_frequency_eV": 3.22, "rms_fermi_velocity_1e5_m_per_s": 3.4, "resistivity_times_mean_free_path_1e-16_ohm_m2": 17.9, "lowest_plasma_frequency_eV": 1.7, "highest_plasma_frequency_eV": 3.76, "resistivity_times_mean_free_path_along_best_axis_1e-16_ohm_m2": 13.6, "resistivity_times_mean_free_path_along_worst_axis_1e-16_ohm_m2": 49.7}, "structure": {"cell": {"a": 3.209, "c": 34.51}, "sites": [["Zr", "3a", 0, 0, 0], ["Zr", "3a", 0, 0, 0.0997], ["Zr", "3a", 0, 0, 0.2532], ["Zr", "3a", 0, 0, 0.5132], ["B", "3a", 0, 0, 0.3833], ["B", "3a", 0, 0, 0.7165]], "relaxed_in": "r²SCAN", "starting_structure": "a calculated one from the Alexandria database"}, "ground_state": {"method": "r²SCAN", "program": "dft", "energy_above_hull_meV_per_atom": 47, "magnetic_order": "none"}, "notes_on_the_results": {"notes": ["The plasma frequency is 3.76 eV in the ab plane and 1.70 along c, with a root mean square of 3.22. On their own k-mesh, these sums have 0.59 states per eV and atom at the Fermi level.", "The resistivity times λ is 13.6 × 10⁻¹⁶ Ω m² in the ab plane and 49.7 along c, with a harmonic mean of 17.9.", "The remaining notes are on the crystal's structure and ground state.", "Another structure of this formula, one from Alexandria in space group R-3m, lies 15 meV per atom below the crystal."]}, "run_times": {"this_property": ["r²SCAN single point with band energies, 3 runs (6 atoms, 432 k-points): from 16 s (bands at 111 k-points) to 23 s (bands at 320 k-points) on 4 vCPUs (AMD EPYC), summing to 60 s.", "BoltzTraP2, band interpolation and Boltzmann transport, 2 runs (6 atoms, 7 bands): 6 s (111 irreducible k-points) and 6 s (198 irreducible k-points) on 4 vCPUs (AMD EPYC).", "Together these used 4.8 vCPU-minutes."]}}